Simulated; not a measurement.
{"formula": "InGaSn2S5", "space_group": "Cmc2_1", "property": "band gap under pressure", "method": {"name": "r²SCAN+rVV10, from cells of slightly less and more volume with the shape and atoms relaxed, at 0 K", "program": "dft", "known_error": "In our tests of r²SCAN on nine mostly stiff crystals without moments, the gap's dE/d ln V was on average 1.0 eV from the measured one and its dE/dP 7 meV per GPa, though a soft crystal's error per GPa can be many times that."}, "notes": ["Its molecules, chains or layers are only weakly bound to one another, so the modulus, and any slope per GPa, is rough.", "The slopes leave out spin–orbit coupling, which can change them."], "caution": "Some of these results are doubtful; see the notes after them.", "structure": {"cell": {"a": 3.765, "b": 17.27, "c": 12.643}, "sites": [["In", "4a", 0, 0.1982, 0], ["Ga", "4a", 0, 0.4501, 0.4009], ["Sn", "4a", 0, 0.127, 0.2977], ["Sn", "4a", 0, 0.1377, 0.6431], ["S", "4a", 0, 0.0384, 0.0069], ["S", "4a", 0, 0.2939, 0.646], ["S", "4a", 0, 0.3201, 0.3589], ["S", "4a", 0, 0.3484, 0.997], ["S", "4a", 0, 0.479, 0.7529]], "relaxed_in": "r²SCAN+rVV10", "starting_structure": "a calculated one from the Alexandria database"}, "values": {"gap_slope_with_pressure_meV_per_GPa": -144, "gap_slope_with_log_volume_eV": 4.23, "least_direct_gap_slope_with_log_volume_eV": 4.19, "hydrostatic_bulk_modulus_GPa": 29.3}, "ground_state": {"method": "r²SCAN+rVV10", "program": "dft", "energy_above_hull_meV_per_atom": 18, "band_gap_eV": 0.88, "band_gap_with_spin_orbit_eV": 0.85, "magnetic_order": "none"}, "notes_on_the_results": {"notes": ["With 2% less and more volume (steps of 0.02 in ln V), and the shape and atoms relaxed, the pressure changes by +0.63 and −0.54 GPa, which is a bulk modulus of 29.3 GPa. Each 1% of volume changes a by 0.05%, b by 0.31% and c by 0.64%.", "The r²SCAN+rVV10 gap changes by −84 meV when squeezed and by +85 meV when stretched, so dE/d ln V is 4.23 eV and dE/dP is −144.1 meV per GPa.", "The least direct gap changes by −85 meV when squeezed and by +82 meV when stretched, so its dE/d ln V is 4.19 eV and its dE/dP is −143.0 meV per GPa.", "Its elastic constants didn't settle whether the structure is mechanically stable, and these results are for it with its symmetry kept.", "The remaining notes are on the crystal's structure and ground state.", "At its size, the gap in r²SCAN+rVV10 is typically 20 to 40% too narrow, by our tests, and can be under half the real one."]}, "run_times": {"this_property": ["r²SCAN+rVV10 relaxation in a fixed cell, 6 runs (18 atoms, 120 k-points): from 21 s (2 steps) to 46 s (7 steps) on 16 vCPUs (AMD EPYC), summing to 3.5 min.", "r²SCAN+rVV10 single point with band energies, 3 runs (18 atoms, bands at 57 k-points): from 21 s (24 k-points) to 24 s (81 k-points) on 16 vCPUs (AMD EPYC), summing to 68 s.", "Together these used 73 vCPU-minutes."]}}